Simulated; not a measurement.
{"material": "Fd-3m TiW(100) [bcc (100)] on C2/m TaTe₂(20-1)", "family": "joints between two conductors", "design": {"substrate": "TaTe2", "film": "TiW", "fit": 1}, "method": "One abrupt interface between two stoichiometric slabs in vacuum, at 0 K, with the film strained to the substrate. Indices are on the axes of each space group's standard setting. Each crystal was relaxed beforehand in r²SCAN+rVV10 in VASP. The learned potential PET-MAD ranked its faces and endings, and with D3 chose the arrangement, and but for magnetic metals and some other magnets set the film's thinning and inner displacements and each slab's far face, which DFT holds as they are. r²SCAN+rVV10 in our DFT code (PAW, 480 eV, dipole correction) relaxed up to 6 Å on each side of the interface, and the same atoms of each slab alone, for up to three pairs of endings. The values are those of the pair with the highest work of separation less the cost of its two cuts, which is the potential's less what the bare slabs gain in DFT.", "check_against_measurements": {"summary": "The works were compared with published values for 30 pairs. The 6 pairs of solid elements, whose values rest on estimated surface energies, were 0.27 J/m² off (root mean square), but the 24 of a metal on a carbide, nitride or boride, mostly measured as liquid drops and then raised by 28% (the median by which the solid metals' calculated surface energies exceed their liquids' measured surface tensions), were 1.3 J/m² too high on average, and their differences hardly beat predicting none (1.15 against 1.26 J/m²). The work functions of 41 faces, nearly all of elements, were 0.31 eV off, and 0.11 eV too low on average. Works between other compounds, and the distance, are unchecked. About a fifth of the library was added after this comparison: most of its magnets, ordered alloys and semimetals, every crystal of over 24 atoms, and those with Pr, Nd or a noble gas.", "properties": {"work of separation": {"bar": "missed, with an error in a change of 1.18 J/m², against a bar of 0.45 and 1.44 for predicting no change", "least_change_taken_as_resolved": "1.45 J/m²"}, "contact potential": {"bar": "missed, with an error in a change of 0.41 eV, against a bar of 0.30 and 0.82 for predicting no change", "least_change_taken_as_resolved": "0.45 eV"}}}, "warnings": ["TiW is a small ordered cell, which stands for a crystal whose mixed atoms are usually disordered.", "Nothing tests how far the two crystals would react in time, or whether this interface could be grown. Other faces, endings or oxygen contents can give very different values."], "caution": "Some of these results are doubtful; see the notes after them.", "substrate": {"formula": "TaTe2", "space_group": "C2/m", "lattice_lengths_A": [14.91, 3.671, 9.456], "face": "(20-1)", "cells_in_the_ending": 1, "outer_planes_before_relaxing": "Te₂, Te at 0.6 Å, Ta₃ at 2.0 Å", "on_the_relaxed_bare_face": "each element's outermost atom lies at a depth of 0.0 Å for Te and 2.0 Å for Ta", "bare_work_function_eV": 4.99}, "film": {"formula": "TiW", "space_group": "Fd-3m", "lattice_lengths_A": [6.341, 6.341, 6.341], "face": "(100)", "cells_in_the_ending": 1, "outer_planes_before_relaxing": "TiW, TiW at 1.6 Å", "on_the_relaxed_bare_face": "each element's outermost atom lies at a depth of 0.0 Å for Ti and 0.2 Å for W", "note": "The lattice lengths are the unstrained crystal's, and the bare levels the strained film's.", "bare_work_function_eV": 3.85}, "fit": "7 cells of TiW(100) on 4 of TaTe₂(20-1), with [01-3] along [1-12], in 142.1 Å² and 184 atoms; the film is strained by +4.1% and −3.0% in the plane and −0.5% along its normal", "values": {"work_of_separation_J_per_m2": 1.99, "shortest_distance_across_A": 2.7, "contact_potential_eV": -1.14}, "standard_errors": {}, "definitions": {"work_of_separation_J_per_m2": "The energy to part the interface into two relaxed slabs, with the film still strained.", "shortest_distance_across_A": "The shortest distance between an atom of the substrate and one of the film.", "contact_potential_eV": "The film's work function less the substrate's, on the bare faces that join."}, "search": ["the learned potential PET-MAD, with D3's dispersion, relaxed 32 placings, and has a work of separation of 2.39 J/m² for this one", "TaTe₂ ends, before relaxing and in one cell of its face, in Te₂, Te at 0.6 Å, Ta₃ at 2.0 Å", "TiW ends, before relaxing and in one cell of its face, in TiW, TiW at 1.6 Å", "TiW's indices are on its ordered cell's axes, and its (100) is the (100) face of its parent bcc"], "other_endings": [], "bonding": "shortest distance across 2.70 Å (Ti–Te, the film's atom first); contacts within 1.17 times their covalent radii and 0.7 Å of both atoms' shortest: Ti–Te 14.8 per nm² at 2.70–3.23 Å, W–Te 12.7 per nm² at 2.76–3.22 Å", "structure": {"cell_A": [[-1.835, 9.676, 0.0], [-14.684, 0.0, 0.0], [0.0, 0.0, 38.4]], "symbols": "Te Te Te Ta Ta Ta Te Te Te Te Te Te Ta Ta Ta Te Te Te Te Te Te Ta Ta Ta Te Te Te Te Te Te Ta Ta Ta Te Te Te Te Te Te Ta Ta Ta Te Te Te Te Te Te Ta Ta Ta Te Te Te Te Te Te Ta Ta Ta Te Te Te Te Te Te Ta Ta Ta Te Te Te Ti W Ti W Ti W Ti W Ti W Ti W Ti W Ti W Ti W Ti W Ti W Ti W Ti W Ti W Ti W Ti W Ti W Ti W Ti W Ti W Ti W Ti W Ti W Ti W Ti W Ti W Ti W Ti W Ti W Ti W Ti W Ti W Ti W Ti W Ti W Ti W Ti W Ti W Ti W Ti W Ti W Ti W Ti W Ti W Ti W Ti W Ti W Ti W Ti W Ti W Ti W Ti W Ti W Ti W Ti W Ti W", "substrate_atoms": 72, "positions_from_the_learned_potential_A": [[-7.35, 8.56, 7.32], [-9.19, 5.48, 7.36], [-7.35, 2.15, 7.82], [-9.18, 9.24, 9.24], [-7.35, 6.46, 9.29], [-9.19, 3.7, 9.35], [-9.19, 1.12, 10.73], [-9.18, 7.43, 11.21], [-7.35, 4.38, 11.26], [-7.43, 2.04, 14.06], [-7.23, 8.77, 14.45], [-9.19, 5.23, 14.58], [-8.94, 2.8, 16.26], [-10.47, 0.1, 16.21], [-7.79, 6.85, 16.25], [-7.28, 4.42, 17.85], [-9.05, 0.93, 18.47], [-9.29, 7.48, 18.53], [-3.68, 8.56, 7.32], [-5.51, 5.48, 7.36], [-3.68, 2.15, 7.82], [-5.51, 9.24, 9.24], [-3.68, 6.46, 9.29], [-5.51, 3.7, 9.35], [-5.52, 1.12, 10.73], [-5.51, 7.43, 11.21], [-3.68, 4.38, 11.26], [-3.63, 2.29, 14.35], [-3.58, 8.64, 14.15], [-5.62, 5.53, 14.79], [-5.82, 2.94, 16.02], [-7.51, 0.08, 16.06], [-3.32, 6.78, 16.15], [-3.82, 4.31, 17.57], [-5.46, 0.93, 17.77], [-5.46, 7.64, 17.71], [-14.69, 8.56, 7.32], [-1.84, 5.48, 7.36], [-14.69, 2.15, 7.82], [-1.84, 9.24, 9.24], [-14.69, 6.46, 9.29], [-1.84, 3.7, 9.35], [-1.85, 1.12, 10.73], [-1.84, 7.43, 11.21], [-14.69, 4.38, 11.26], [-14.65, 2.09, 14.21], [-14.63, 8.64, 14.81], [-1.91, 5.37, 14.26], [-1.55, 3.28, 16.12], [-3.22, 0.22, 16.08], [-15.05, 6.23, 16.33], [-14.87, 4.4, 18.41], [-1.79, 1.26, 18.19], [-1.93, 7.66, 18.41], [-11.02, 8.56, 7.32], [-12.86, 5.48, 7.36], [-11.02, 2.15, 7.82], [-12.85, 9.24, 9.24], [-11.02, 6.46, 9.29], [-12.86, 3.7, 9.35], [-12.86, 1.12, 10.73], [-12.85, 7.43, 11.21], [-11.02, 4.38, 11.26], [-11.12, 2.25, 14.6], [-10.99, 8.65, 14.09], [-12.87, 5.57, 14.63], [-13.36, 3.42, 16.22], [-0.28, 0.12, 16.22], [-10.73, 6.91, 16.18], [-10.96, 4.4, 17.65], [-12.69, 1.17, 17.73], [-12.97, 7.53, 17.68], [-15.1, 4.73, 31.08], [-12.22, 6.11, 30.85], [-14.45, 6.8, 29.51], [-12.88, 4.04, 29.49], [-12.22, 6.11, 27.92], [-15.11, 4.73, 27.89], [-12.88, 4.04, 26.33], [-14.45, 6.8, 26.32], [-15.1, 4.75, 24.76], [-12.23, 6.12, 24.75], [-14.46, 6.8, 23.1], [-12.87, 4.04, 23.21], [-12.23, 6.04, 21.52], [-15.07, 4.78, 21.64], [-12.64, 3.63, 19.76], [-14.45, 6.8, 20.02], [-4.88, 6.11, 31.08], [-1.99, 7.49, 30.85], [-4.22, 8.18, 29.51], [-2.65, 5.42, 29.49], [-2.0, 7.5, 27.92], [-4.88, 6.11, 27.89], [-2.65, 5.42, 26.33], [-4.22, 8.19, 26.32], [-4.88, 6.11, 24.75], [-1.99, 7.49, 24.75], [-4.22, 8.17, 23.14], [-2.65, 5.44, 23.18], [-1.99, 7.5, 21.49], [-4.87, 6.09, 21.55], [-2.71, 5.27, 19.93], [-4.26, 8.17, 20.19], [-1.73, 0.58, 31.08], [-13.53, 1.97, 30.85], [-1.08, 2.65, 29.51], [-16.02, 9.57, 29.49], [-13.54, 1.97, 27.92], [-1.73, 0.58, 27.89], [-16.02, 9.57, 26.33], [-1.08, 2.66, 26.32], [-1.74, 0.57, 24.77], [-13.52, 1.95, 24.78], [-1.08, 2.67, 23.24], [-16.03, 9.53, 23.19], [-13.53, 1.97, 21.72], [-1.76, 0.55, 21.69], [-14.18, 0.2, 19.89], [-1.09, 2.66, 20.4], [-9.34, 7.49, 31.08], [-6.45, 8.88, 30.85], [-8.68, 9.57, 29.51], [-7.11, 6.8, 29.49], [-6.46, 8.88, 27.92], [-9.34, 7.49, 27.89], [-7.11, 6.8, 26.33], [-8.68, 9.57, 26.32], [-9.34, 7.51, 24.75], [-6.46, 8.87, 24.75], [-8.69, 9.57, 23.11], [-7.11, 6.82, 23.16], [-6.48, 8.85, 21.53], [-9.34, 7.51, 21.57], [-7.0, 6.59, 19.79], [-6.85, 0.01, 20.09], [-6.19, 1.96, 31.08], [-3.3, 3.35, 30.85], [-5.54, 4.04, 29.51], [-3.96, 1.27, 29.49], [-3.31, 3.35, 27.92], [-6.19, 1.96, 27.89], [-3.96, 1.27, 26.33], [-5.54, 4.04, 26.32], [-6.19, 1.96, 24.76], [-3.32, 3.36, 24.78], [-5.53, 4.04, 23.17], [-3.98, 1.26, 23.21], [-3.31, 3.35, 21.68], [-6.2, 2.03, 21.6], [-3.98, 1.32, 20.08], [-5.51, 4.04, 20.1], [-13.79, 8.87, 31.08], [-9.07, 0.58, 30.85], [-11.3, 1.27, 29.51], [-11.57, 8.19, 29.49], [-9.08, 0.58, 27.92], [-13.79, 8.88, 27.89], [-11.57, 8.19, 26.33], [-11.3, 1.28, 26.32], [-13.79, 8.86, 24.75], [-9.06, 0.57, 24.75], [-11.27, 1.24, 23.17], [-11.56, 8.18, 23.15], [-9.05, 0.62, 21.55], [-13.82, 8.85, 21.57], [-11.67, 8.17, 19.98], [-11.34, 1.23, 20.23], [-10.65, 3.34, 31.08], [-7.76, 4.73, 30.85], [-9.99, 5.42, 29.51], [-8.42, 2.66, 29.49], [-7.77, 4.73, 27.92], [-10.65, 3.35, 27.89], [-8.42, 2.66, 26.33], [-9.99, 5.42, 26.32], [-10.64, 3.35, 24.77], [-7.76, 4.74, 24.77], [-10.02, 5.45, 23.18], [-8.41, 2.66, 23.19], [-7.76, 4.79, 21.69], [-10.65, 3.31, 21.68], [-8.44, 3.06, 19.98], [-10.08, 5.33, 20.23]], "relaxed_positions_A": [[-7.35, 8.56, 7.32], [-9.19, 5.48, 7.36], [-7.35, 2.15, 7.82], [-9.18, 9.24, 9.24], [-7.35, 6.46, 9.29], [-9.19, 3.7, 9.35], [-9.19, 1.12, 10.73], [-9.18, 7.43, 11.21], [-7.35, 4.38, 11.26], [-7.42, 2.02, 14.01], [-7.23, 8.75, 14.52], [-9.21, 5.28, 14.48], [-8.93, 2.83, 16.2], [-10.47, 0.18, 16.16], [-7.78, 6.74, 16.25], [-7.31, 4.38, 18.02], [-9.07, 0.97, 18.47], [-9.26, 7.46, 18.55], [-3.68, 8.56, 7.32], [-5.51, 5.48, 7.36], [-3.68, 2.15, 7.82], [-5.51, 9.24, 9.24], [-3.68, 6.46, 9.29], [-5.51, 3.7, 9.35], [-5.52, 1.12, 10.73], [-5.51, 7.43, 11.21], [-3.68, 4.38, 11.26], [-3.65, 2.32, 14.5], [-3.59, 8.59, 14.13], [-5.6, 5.52, 14.73], [-5.96, 3.09, 16.0], [-7.58, 0.08, 16.05], [-3.27, 6.7, 16.14], [-3.87, 4.34, 17.63], [-5.45, 1.0, 17.74], [-5.44, 7.63, 17.72], [-14.69, 8.56, 7.32], [-1.84, 5.48, 7.36], [-14.69, 2.15, 7.82], [-1.84, 9.24, 9.24], [-14.69, 6.46, 9.29], [-1.84, 3.7, 9.35], [-1.85, 1.12, 10.73], [-1.84, 7.43, 11.21], [-14.69, 4.38, 11.26], [-14.7, 2.09, 14.42], [-14.59, 8.69, 14.7], [-1.87, 5.43, 14.16], [-1.57, 3.57, 16.17], [-3.18, 0.16, 16.07], [-15.08, 6.31, 16.27], [-14.84, 4.45, 18.46], [-1.71, 1.33, 18.07], [-1.97, 7.61, 18.49], [-11.02, 8.56, 7.32], [-12.86, 5.48, 7.36], [-11.02, 2.15, 7.82], [-12.85, 9.24, 9.24], [-11.02, 6.46, 9.29], [-12.86, 3.7, 9.35], [-12.86, 1.12, 10.73], [-12.85, 7.43, 11.21], [-11.02, 4.38, 11.26], [-11.14, 2.29, 14.54], [-11.01, 8.68, 14.05], [-12.85, 5.62, 14.61], [-13.33, 3.54, 16.23], [-0.24, -0.24, 16.28], [-10.65, 6.93, 16.15], [-10.9, 4.44, 17.67], [-12.68, 1.2, 17.74], [-12.94, 7.56, 17.66], [-15.09, 4.71, 31.15], [-12.21, 6.09, 30.92], [-14.44, 6.78, 29.59], [-12.86, 4.02, 29.56], [-12.21, 6.09, 27.99], [-15.09, 4.71, 27.96], [-12.87, 4.02, 26.4], [-14.44, 6.78, 26.4], [-15.09, 4.73, 24.82], [-12.22, 6.11, 24.8], [-14.45, 6.79, 23.15], [-12.87, 4.04, 23.27], [-12.22, 6.04, 21.59], [-15.06, 4.76, 21.65], [-12.59, 3.7, 19.8], [-14.4, 6.83, 20.07], [-4.87, 6.09, 31.15], [-1.98, 7.48, 30.92], [-4.21, 8.16, 29.59], [-2.64, 5.4, 29.56], [-1.99, 7.48, 27.99], [-4.87, 6.09, 27.96], [-2.64, 5.4, 26.4], [-4.21, 8.17, 26.4], [-4.87, 6.1, 24.84], [-1.98, 7.47, 24.8], [-4.22, 8.13, 23.18], [-2.62, 5.43, 23.23], [-1.99, 7.49, 21.52], [-4.86, 6.06, 21.64], [-2.72, 5.2, 19.97], [-4.3, 8.11, 20.27], [-1.72, 0.56, 31.15], [-13.52, 1.95, 30.92], [-1.07, 2.63, 29.59], [-16.01, 9.55, 29.56], [-13.52, 1.95, 27.99], [-1.72, 0.56, 27.96], [-16.01, 9.55, 26.4], [-1.07, 2.64, 26.4], [-1.73, 0.55, 24.83], [-13.52, 1.94, 24.82], [-1.08, 2.65, 23.25], [-16.01, 9.51, 23.24], [-13.55, 1.97, 21.76], [-1.75, 0.51, 21.74], [-14.13, 0.2, 19.9], [-1.09, 2.61, 20.43], [-9.32, 7.47, 31.15], [-6.44, 8.86, 30.92], [-8.67, 9.55, 29.59], [-7.1, 6.78, 29.56], [-6.44, 8.86, 27.99], [-9.32, 7.47, 27.96], [-7.1, 6.78, 26.4], [-8.67, 9.55, 26.4], [-9.34, 7.49, 24.82], [-6.45, 8.85, 24.8], [-8.69, 9.54, 23.15], [-7.12, 6.81, 23.24], [-6.47, 8.84, 21.61], [-9.33, 7.51, 21.62], [-6.97, 6.67, 19.85], [-6.83, 0.02, 20.14], [-6.18, 1.94, 31.15], [-3.29, 3.33, 30.92], [-5.52, 4.02, 29.59], [-3.95, 1.25, 29.56], [-3.3, 3.33, 27.99], [-6.18, 1.94, 27.96], [-3.95, 1.26, 26.4], [-5.52, 4.02, 26.4], [-6.19, 1.93, 24.83], [-3.31, 3.34, 24.83], [-5.51, 4.02, 23.22], [-3.98, 1.25, 23.25], [-3.27, 3.32, 21.72], [-6.17, 2.0, 21.66], [-3.92, 1.25, 20.05], [-5.48, 4.04, 20.17], [-13.78, 8.85, 31.15], [-9.06, 0.56, 30.92], [-11.29, 1.25, 29.59], [-11.55, 8.17, 29.56], [-9.07, 0.56, 27.99], [-13.78, 8.86, 27.96], [-11.55, 8.17, 26.4], [-11.29, 1.26, 26.4], [-13.79, 8.84, 24.82], [-9.06, 0.55, 24.81], [-11.27, 1.2, 23.22], [-11.55, 8.17, 23.19], [-9.04, 0.59, 21.59], [-13.81, 8.85, 21.62], [-11.67, 8.13, 20.0], [-11.36, 1.26, 20.28], [-10.64, 3.32, 31.15], [-7.75, 4.71, 30.92], [-9.98, 5.4, 29.59], [-8.41, 2.64, 29.56], [-7.75, 4.71, 27.99], [-10.64, 3.33, 27.96], [-8.41, 2.64, 26.4], [-9.98, 5.4, 26.4], [-10.64, 3.33, 24.85], [-7.75, 4.72, 24.82], [-10.01, 5.44, 23.23], [-8.4, 2.63, 23.26], [-7.76, 4.79, 21.76], [-10.64, 3.29, 21.74], [-8.37, 2.98, 20.14], [-10.05, 5.34, 20.32]], "largest_force_eV_per_A": 0.066}, "notes_on_the_results": {"warnings": ["In the joined cell, through much of the slab of TaTe₂, some distances between neighbours have changed by about 0.5 Å beyond any strain, so it may no longer have the structure that is named."]}, "run_times": ["structure search with the learned potential PET-MAD and D3 (184 atoms): 332 s on 16 vCPUs (Intel Xeon).", "r²SCAN+rVV10 relaxation of a slab in our DFT code, 3 runs (72 to 184 atoms): 132 to 2,204 s each on 16 vCPUs (AMD EPYC, Intel Xeon).", "r²SCAN+rVV10 single point of a slab in our DFT code (184 atoms): 290 s on 60 vCPUs (Intel Xeon).", "r²SCAN+rVV10 single point of a slab in our DFT code, 2 runs (72 to 112 atoms): 95 to 169 s each on 16 vCPUs (Intel Xeon)."]}